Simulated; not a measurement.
{"formula": "SrPbO3", "space_group": "Pnma", "property": "quasiparticle band gap", "method": {"name": "G₀W₀ from r²SCAN, without phonons or spin–orbit coupling, but for the values that name the coupling", "program": "dft", "known_error": "In our tests on nine simple compounds of Tl, Pb or Bi, G₀W₀ from r²SCAN was 0.3 eV too wide on average with spin–orbit coupling."}, "notes": ["For the gap with spin–orbit coupling, each band edge is moved as the coupling moves it in r²SCAN.", "The DFT code gives the quasiparticle levels, and our own scripts extrapolate them in plane waves and k-points and interpolate them onto a denser mesh of k-points.", "Coordinates of k are in the reciprocal axes of the conventional cell."], "caution": "Some of these results are doubtful; see the notes after them.", "values": {"band_gap_eV": 1.57, "gap_type": "direct, or nearly so", "valence_top_at": "Γ", "conduction_bottom_at": "Γ", "least_direct_gap_eV": 1.57, "numerical_error_eV": 0.05, "quasiparticle_weight_at_valence_top": 0.72, "quasiparticle_weight_at_conduction_bottom": 0.75, "gap_between_the_same_states_in_r²SCAN_eV": 1.0, "gap_between_the_same_states_with_bare_exchange_eV": 5.4, "band_gap_with_spin_orbit_eV": 1.56, "least_direct_gap_with_spin_orbit_eV": 1.56}, "measured": ["Measured: band gap 1.76 eV (optical)."], "structure": {"cell": {"a": 6.013, "b": 8.355, "c": 5.876}, "sites": [["Sr", "4c", 0.0491, 0.25, 0.4875], ["Pb", "4a", 0, 0, 0], ["O", "4c", 0.4639, 0.25, 0.597], ["O", "8d", 0.2045, 0.5511, 0.7016]], "relaxed_in": "r²SCAN", "starting_structure": "a measured one from the Crystallography Open Database"}, "ground_state": {"method": "r²SCAN", "program": "dft", "energy_above_hull_meV_per_atom": 0, "band_gap_eV": 1.0, "band_gap_with_spin_orbit_eV": 0.98, "magnetic_order": "none"}, "notes_on_the_results": {"notes": ["Other k-points, in another valley or along a flat band, lie so near an edge in energy that whether the gap is direct is too close to tell. Taken at face value, the valence band is 0.02 eV lower at a point near k = (0, 0.33, 0) than at Γ.", "On 54 k-points, with the screening and the empty bands cut off at 100 eV, G₀W₀'s gap is an unconverged 1.51 eV. Extrapolating the mesh, from 27 and 54 points, changes that by −0.01 eV. Extrapolating the basis, by runs with harder PAW files and cutoffs of up to 260 eV on a coarser mesh, and by a remainder that is fitted to higher cutoffs in small cells, changes it by +0.07 eV. The numerical error is about ±0.05 eV, mostly from the basis.", "Spin–orbit coupling changes r²SCAN's gap by under 0.02 eV.", "The remaining notes are on the crystal's structure and ground state.", "Learned potentials relaxed some other structures of this formula and put them higher, and DFT didn't calculate them, so one may still be lower."]}, "run_times": {"this_property": ["G₀W₀@r²SCAN quasiparticle energies with their ground state, 2 runs (20 atoms): 26 s (3×3×3 k-mesh, 754 bands, 100 eV screening cutoff) and 1.9 min (2 k-points, 2,910 bands, 260 eV screening cutoff) on 16 vCPUs.", "G₀W₀@r²SCAN quasiparticle energies with their ground state (20 atoms, 54 k-points, 754 bands, 100 eV screening cutoff): 39 s on 60 vCPUs (AMD EPYC).", "G₀W₀@r²SCAN quasiparticle energies with their ground state, 3 runs (20 atoms, 2 k-points): from 13 s (754 bands, 100 eV screening cutoff) to 50 s (1,521 bands, 165 eV screening cutoff) on 4 vCPUs (Intel Xeon), summing to 89 s.", "r²SCAN single point with band energies (20 atoms, 36 k-points, bands at 14 k-points): 15 s on 4 vCPUs (Intel Xeon).", "r²SCAN+SOC single point with band energies (20 atoms, 36 k-points, with a search for the band edges over many further k-points): 23 s on 16 vCPUs (AMD EPYC).", "Together these used 89 vCPU-minutes."]}}